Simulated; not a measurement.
{"formula": "C4H16N2O10", "space_group": "P-1", "property": "electric field gradients and quadrupole couplings", "method": {"name": "r²SCAN+rVV10", "program": "dft", "known_error": "In our tests on 74 crystals, 83 quadrupole couplings of various elements lay typically 10% from the measured ones, and within 25% four times in five, though small ones can be far off."}, "notes": ["The gradients are for atoms at rest. Vzz is the tensor's principal value of largest size. A coupling is the size of eQVzz/h, for the isotope's tabulated quadrupole moment Q (Stone, IAEA, INDC(NDS)-0833, 2021). A site's number counts its element's sites in the structure's order.", "Our tests had no ²H, and no ¹⁴N in a molecule. Where water or a CH₃, NH₃ or NH₄ group turns, a measured coupling is an average, and can be far smaller.", "The remaining notes are on the crystal's structure and ground state.", "In a crystal of molecules, the gap in r²SCAN+rVV10 was typically 35 to 45% narrower than by G₀W₀ in our tests."], "caution": "Some of these results are doubtful; see the notes after them.", "values": {"sites": {"C1": {"Vzz_1e21_V_per_m2": 3.39, "asymmetry": 0.23}, "C2": {"Vzz_1e21_V_per_m2": 3.86, "asymmetry": 0.32}, "C3": {"Vzz_1e21_V_per_m2": 3.77, "asymmetry": 0.21}, "C4": {"Vzz_1e21_V_per_m2": 3.9, "asymmetry": 0.31}, "H1": {"Vzz_1e21_V_per_m2": 2.61, "asymmetry": 0.09, "isotope": "2H", "quadrupole_coupling_size_MHz": 0.18, "highest_NQR_line_MHz": 0.139}, "H2": {"Vzz_1e21_V_per_m2": 2.85, "asymmetry": 0.24, "isotope": "2H", "quadrupole_coupling_size_MHz": 0.197, "highest_NQR_line_MHz": 0.16}, "H3": {"Vzz_1e21_V_per_m2": 2.71, "asymmetry": 0.08, "isotope": "2H", "quadrupole_coupling_size_MHz": 0.187, "highest_NQR_line_MHz": 0.145}, "H4": {"Vzz_1e21_V_per_m2": 2.42, "asymmetry": 0.29, "isotope": "2H", "quadrupole_coupling_size_MHz": 0.167, "highest_NQR_line_MHz": 0.137}, "H5": {"Vzz_1e21_V_per_m2": 2.45, "asymmetry": 0.26, "isotope": "2H", "quadrupole_coupling_size_MHz": 0.169, "highest_NQR_line_MHz": 0.138}, "H6": {"Vzz_1e21_V_per_m2": 2.62, "asymmetry": 0.09, "isotope": "2H", "quadrupole_coupling_size_MHz": 0.181, "highest_NQR_line_MHz": 0.14}, "H7": {"Vzz_1e21_V_per_m2": 2.61, "asymmetry": 0.02, "isotope": "2H", "quadrupole_coupling_size_MHz": 0.18, "highest_NQR_line_MHz": 0.136}, "H8": {"Vzz_1e21_V_per_m2": 2.62, "asymmetry": 0.28, "isotope": "2H", "quadrupole_coupling_size_MHz": 0.181, "highest_NQR_line_MHz": 0.148}, "H9": {"Vzz_1e21_V_per_m2": 2.63, "asymmetry": 0.05, "isotope": "2H", "quadrupole_coupling_size_MHz": 0.182, "highest_NQR_line_MHz": 0.139}, "H10": {"Vzz_1e21_V_per_m2": 2.68, "asymmetry": 0.09, "isotope": "2H", "quadrupole_coupling_size_MHz": 0.185, "highest_NQR_line_MHz": 0.143}, "H11": {"Vzz_1e21_V_per_m2": 2.42, "asymmetry": 0.3, "isotope": "2H", "quadrupole_coupling_size_MHz": 0.167, "highest_NQR_line_MHz": 0.138}, "H12": {"Vzz_1e21_V_per_m2": 2.57, "asymmetry": 0.05, "isotope": "2H", "quadrupole_coupling_size_MHz": 0.178, "highest_NQR_line_MHz": 0.135}, "H13": {"Vzz_1e21_V_per_m2": 2.68, "asymmetry": 0.0, "isotope": "2H", "quadrupole_coupling_size_MHz": 0.185, "highest_NQR_line_MHz": 0.139}, "H14": {"Vzz_1e21_V_per_m2": 2.45, "asymmetry": 0.05, "isotope": "2H", "quadrupole_coupling_size_MHz": 0.169, "highest_NQR_line_MHz": 0.129}, "H15": {"Vzz_1e21_V_per_m2": 3.12, "asymmetry": 0.02, "isotope": "2H", "quadrupole_coupling_size_MHz": 0.216, "highest_NQR_line_MHz": 0.163}, "H16": {"Vzz_1e21_V_per_m2": 2.55, "asymmetry": 0.31, "isotope": "2H", "quadrupole_coupling_size_MHz": 0.176, "highest_NQR_line_MHz": 0.146}, "O1": {"Vzz_1e21_V_per_m2": 27.7, "asymmetry": 0.69, "isotope": "17O", "quadrupole_coupling_size_MHz": 17.2, "highest_NQR_line_MHz": 4.78}, "O2": {"Vzz_1e21_V_per_m2": -10.8, "asymmetry": 0.93, "isotope": "17O", "quadrupole_coupling_size_MHz": 6.66, "highest_NQR_line_MHz": 1.78}, "O3": {"Vzz_1e21_V_per_m2": 28.4, "asymmetry": 0.68, "isotope": "17O", "quadrupole_coupling_size_MHz": 17.6, "highest_NQR_line_MHz": 4.91}, "O4": {"Vzz_1e21_V_per_m2": 28.4, "asymmetry": 0.66, "isotope": "17O", "quadrupole_coupling_size_MHz": 17.6, "highest_NQR_line_MHz": 4.93}, "O5": {"Vzz_1e21_V_per_m2": 28.1, "asymmetry": 0.66, "isotope": "17O", "quadrupole_coupling_size_MHz": 17.4, "highest_NQR_line_MHz": 4.87}, "O6": {"Vzz_1e21_V_per_m2": -10.5, "asymmetry": 0.99, "isotope": "17O", "quadrupole_coupling_size_MHz": 6.52, "highest_NQR_line_MHz": 1.73}, "O7": {"Vzz_1e21_V_per_m2": -12.0, "asymmetry": 0.5, "isotope": "17O", "quadrupole_coupling_size_MHz": 7.45, "highest_NQR_line_MHz": 2.14}, "O8": {"Vzz_1e21_V_per_m2": 27.6, "asymmetry": 0.67, "isotope": "17O", "quadrupole_coupling_size_MHz": 17.1, "highest_NQR_line_MHz": 4.76}, "O9": {"Vzz_1e21_V_per_m2": -11.7, "asymmetry": 0.52, "isotope": "17O", "quadrupole_coupling_size_MHz": 7.24, "highest_NQR_line_MHz": 2.07}, "O10": {"Vzz_1e21_V_per_m2": 28.8, "asymmetry": 0.71, "isotope": "17O", "quadrupole_coupling_size_MHz": 17.8, "highest_NQR_line_MHz": 4.95}, "N1": {"Vzz_1e21_V_per_m2": 2.87, "asymmetry": 0.03, "Vzz_axis": "towards a neighbouring C", "isotope": "14N", "quadrupole_coupling_size_MHz": 1.42, "highest_NQR_line_MHz": 1.07}, "N2": {"Vzz_1e21_V_per_m2": 2.36, "asymmetry": 0.42, "Vzz_axis": "towards a neighbouring C", "isotope": "14N", "quadrupole_coupling_size_MHz": 1.17, "highest_NQR_line_MHz": 1.0}}}, "structure": {"cell": {"a": 7.041, "b": 7.936, "c": 9.473, "alpha": 79.72, "beta": 73.2, "gamma": 88.38}, "sites": [["C", "2i", 0.1015, 0.2135, 0.1264], ["C", "2i", 0.1732, 0.0414, 0.0869], ["C", "2i", 0.3077, 0.7295, 0.4501], ["C", "2i", 0.3648, 0.5619, 0.3956], ["H", "2i", 0.0489, 0.7671, 0.8836], ["H", "2i", 0.1042, 0.699, 0.1998], ["H", "2i", 0.0955, 0.2156, 0.2422], ["H", "2i", 0.0935, 0.0591, 0.6832], ["H", "2i", 0.1922, 0.4425, 0.6599], ["H", "2i", 0.1508, 0.751, 0.4602], ["H", "2i", 0.2036, 0.4634, 0.0768], ["H", "2i", 0.2307, 0.2471, 0.4588], ["H", "2i", 0.2108, 0.3805, 0.9228], ["H", "2i", 0.3287, 0.7256, 0.5601], ["H", "2i", 0.3479, 0.8393, 0.956], ["H", "2i", 0.3808, 0.3266, 0.0147], ["H", "2i", 0.3505, 0.988, 0.3547], ["H", "2i", 0.4386, 0.1089, 0.6356], ["H", "2i", 0.4588, 0.8543, 0.2363], ["H", "2i", 0.5017, 0.6324, 0.7629], ["O", "2i", 0.0847, 0.5729, 0.2306], ["O", "2i", 0.098, 0.9116, 0.1852], ["O", "2i", 0.1196, 0.4497, 0.7668], ["O", "2i", 0.1755, 0.1295, 0.4681], ["O", "2i", 0.2194, 0.0442, 0.6032], ["O", "2i", 0.2978, 0.4271, 0.4898], ["O", "2i", 0.2984, 0.0365, 0.9639], ["O", "2i", 0.384, 0.7183, 0.9425], ["O", "2i", 0.47, 0.566, 0.2639], ["O", "2i", 0.4913, 0.7526, 0.7829], ["N", "2i", 0.2328, 0.3552, 0.0278], ["N", "2i", 0.426, 0.8751, 0.3443]], "relaxed_in": "r²SCAN+rVV10", "starting_structure": "a measured one from the Crystallography Open Database"}, "ground_state": {"method": "r²SCAN+rVV10", "program": "dft", "energy_above_hull_meV_per_atom": 358, "magnetic_order": "none"}, "notes_on_the_results": {"notes": ["By Löwdin's projections, N1's p orbital along the axis of Vzz holds 1.25 electrons, and the two across it 1.42 each on average; N2's p orbital along the axis of Vzz holds 1.26 electrons, and the two across it 1.41 each on average. These counts move charge from anions to cations, so they compare only between sites with like neighbours, and to about 0.03 electron. In our tests an imbalance of under 0.2 electron followed the gradient poorly.", "Where the asymmetry is near 1, Vzz's sign and axis say little.", "The remaining notes are on the crystal's structure and ground state.", "Its volume ends 6% smaller than in the measured structure from which it began. The calculation leaves out thermal and zero-point expansion."]}, "run_times": {"this_property": ["r²SCAN+rVV10 single point with electric field gradients (64 atoms, 96 k-points): 50 s on 16 vCPUs (Intel Xeon).", "r²SCAN+rVV10 single point (64 atoms, 96 k-points): 68 s on 16 vCPUs (Intel Xeon).", "Together these used 31 vCPU-minutes."]}}